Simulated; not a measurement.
{"formula": "MnNiZnGa", "space_group": "F-43m", "property": "magnetic ground state among collinear orders", "method": {"name": "r²SCAN", "program": "dft", "known_error": "On metals of V to Ni other than oxides and halides in our tests, it told rightly whether a magnet has a net moment or is an antiferromagnet in 82 of 96, made strong magnets' net moments 14% too large on average, and gave moments to 13 of 22 that have no magnetic order. Its competing phases and elements may have used any of our builds. Put on one zero, their energies agreed within 0.13 meV per atom in nine of ten, but about one magnetic run in fifty ended in another state."}, "notes": ["The moments are spins alone, and a site's is that within a sphere whose radius is about 0.4 of its atom's shortest bond.", "Moments that are too large can reverse the polarisation's sign, as they do in iron.", "In our tests r²SCAN made most magnetic metals' net moments too large, a few by over half. A weak moment can be several times too large, and even a large one may not be real."], "caution": "Some of these results are doubtful; see the notes after them.", "structure": {"cell": {"a": 5.916}, "sites": [["Mn", "4a", 0, 0, 0], ["Ni", "4b", 0.5, 0.5, 0.5], ["Zn", "4c", 0.25, 0.25, 0.25], ["Ga", "4d", 0.75, 0.75, 0.75]], "relaxed_in": "r²SCAN", "starting_structure": "a calculated one from the Open Quantum Materials Database"}, "values": {"magnetic_order": "ferromagnetic", "kind_of_order_is_decided_in_this_method": true, "net_moment_μB_per_formula_unit": 4.04, "magnetisation_T": 0.91, "site_moments_μB": {"Mn": 3.7, "Ni": 0.35, "Ga": -0.05}, "spin_polarisation_at_fermi_level_percent": -23, "list_of_orders": [{"order": "parallel spins", "energy_meV_per_magnetic_atom": 0}, {"order": "spins opposed in 1/3 of the Mn–Mn pairs at 4.19 Å and 1/3 at 5.92 Å", "energy_meV_per_magnetic_atom": 83}, {"order": "spins opposed in 2/3 of the Mn–Mn pairs at 4.19 Å and none at 5.92 Å", "energy_meV_per_magnetic_atom": 103}, {"order": "spins opposed in 2/3 of the Mn–Mn pairs at 4.19 Å and 1/3 at 5.92 Å", "energy_meV_per_magnetic_atom": 154}]}, "ground_state": {"method": "r²SCAN", "program": "dft", "energy_above_hull_meV_per_atom": 64}, "notes_on_the_results": {"notes": ["By their coarse meshes of k-points, the list's energies can be several meV off.", "The polarisation is averaged over about 0.1 eV, and is negative since it favours the minority spin.", "This is the lowest state found from six collinear starts. The list's distances and energies, per Mn, are from rougher runs with fewer k-points, on the structure relaxed from parallel spins. With the two compared states relaxed and with the full k-points, the best other state (spins opposed in 2/3 of the pairs at 4.19 Å and none at 5.92 Å) lies 72 meV per Mn higher. The list leaves out further states, from +195 up.", "The best other state, which lay at +103 meV per Mn in the rougher runs, has relaxed into a structure that differs from the ground state's by a strain of up to 5.3%. A start with parallel spins that is relaxed from there reaches no clearly lower form."]}}